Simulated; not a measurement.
{"formula": "C12H22Au2Cl6F4P2", "space_group": "C2/m", "property": "electric field gradients and quadrupole couplings", "method": {"name": "r²SCAN+rVV10", "program": "dft", "known_error": "These runs use's own PAW data, which differ from the ground state's."}, "notes": ["The gradients are for atoms at rest. Vzz is the tensor's principal value of largest size. A coupling is the size of eQVzz/h, for the isotope's tabulated quadrupole moment Q (Stone, IAEA, INDC(NDS)-0833, 2021). A site's number counts its element's sites in the structure's order.", "Spin–orbit coupling is left out, which can move the gradients at and beside Au. In our tests it moved some heavy elements' by next to nothing, and Bi's in Bi₂Se₃ by over half.", "Our tests had no ²H. Where water or a CH₃, NH₃ or NH₄ group turns, a measured coupling is an average, and can be far smaller.", "The remaining notes are on the crystal's structure and ground state.", "In a crystal of molecules, the gap in r²SCAN+rVV10 was typically 35 to 45% narrower than by G₀W₀ in our tests."], "caution": "Some of these results are doubtful; see the notes after them.", "structure": {"cell": {"a": 19.622, "b": 6.975, "c": 8.484, "beta": 92.39}, "sites": [["Au", "4i", 0.1439, 0, 0.8338], ["C", "4g", 0, 0.1836, 0], ["C", "4i", 0.0536, 0, 0.3566], ["C", "4i", 0.1068, 0, 0.2297], ["C", "4i", 0.3289, 0, 0.3219], ["C", "8j", 0.1512, 0.1808, 0.2437], ["P", "4i", 0.0712, 0, 0.0246], ["H", "4i", 0.0818, 0, 0.4706], ["H", "8j", 0.0215, 0.1274, 0.3518], ["H", "8j", 0.121, 0.3118, 0.2303], ["H", "8j", 0.1755, 0.1824, 0.3619], ["H", "8j", 0.1911, 0.1822, 0.1578], ["H", "8j", 0.197, 0.3698, 0.6438], ["Cl", "4i", 0.2214, 0, 0.639], ["Cl", "4i", 0.3313, 0, 0.1118], ["Cl", "4i", 0.4116, 0, 0.4152], ["F", "8j", 0.007, 0.299, 0.874]], "relaxed_in": "r²SCAN+rVV10", "starting_structure": "a measured one from the Crystallography Open Database"}, "values": {"sites": {"Au": {"Vzz_1e21_V_per_m2": -57.9, "asymmetry": 0.07, "Vzz_axis": "along its bonds to Cl and P", "isotope": "197Au", "quadrupole_coupling_size_MHz": 766, "highest_NQR_line_MHz": 383}, "C1": {"Vzz_1e21_V_per_m2": -3.63, "asymmetry": 0.98}, "C2": {"Vzz_1e21_V_per_m2": 1.35, "asymmetry": 0.1}, "C3": {"Vzz_1e21_V_per_m2": 1.98, "asymmetry": 0.11}, "C4": {"Vzz_1e21_V_per_m2": -5.13, "asymmetry": 0.74}, "C5": {"Vzz_1e21_V_per_m2": 1.24, "asymmetry": 0.16}, "P": {"Vzz_1e21_V_per_m2": -7.87, "asymmetry": 0.63}, "H1": {"Vzz_1e21_V_per_m2": 2.62, "asymmetry": 0.05, "isotope": "2H", "quadrupole_coupling_size_MHz": 0.181, "highest_NQR_line_MHz": 0.138}, "H2": {"Vzz_1e21_V_per_m2": 2.69, "asymmetry": 0.04, "isotope": "2H", "quadrupole_coupling_size_MHz": 0.186, "highest_NQR_line_MHz": 0.141}, "H3": {"Vzz_1e21_V_per_m2": 2.68, "asymmetry": 0.04, "isotope": "2H", "quadrupole_coupling_size_MHz": 0.185, "highest_NQR_line_MHz": 0.141}, "H4": {"Vzz_1e21_V_per_m2": 2.63, "asymmetry": 0.03, "isotope": "2H", "quadrupole_coupling_size_MHz": 0.182, "highest_NQR_line_MHz": 0.137}, "H5": {"Vzz_1e21_V_per_m2": 2.64, "asymmetry": 0.03, "isotope": "2H", "quadrupole_coupling_size_MHz": 0.182, "highest_NQR_line_MHz": 0.138}, "H6": {"Vzz_1e21_V_per_m2": 2.53, "asymmetry": 0.05, "isotope": "2H", "quadrupole_coupling_size_MHz": 0.175, "highest_NQR_line_MHz": 0.133}, "Cl1": {"Vzz_1e21_V_per_m2": 15.6, "asymmetry": 0.1, "isotope": "35Cl", "quadrupole_coupling_size_MHz": 30.9, "highest_NQR_line_MHz": 15.5}, "Cl2": {"Vzz_1e21_V_per_m2": 35.4, "asymmetry": 0.03, "isotope": "35Cl", "quadrupole_coupling_size_MHz": 69.9, "highest_NQR_line_MHz": 34.9}, "Cl3": {"Vzz_1e21_V_per_m2": 36.7, "asymmetry": 0.05, "isotope": "35Cl", "quadrupole_coupling_size_MHz": 72.5, "highest_NQR_line_MHz": 36.3}, "F": {"Vzz_1e21_V_per_m2": 27.8, "asymmetry": 0.05}}}, "ground_state": {"method": "r²SCAN+rVV10", "program": "dft", "energy_above_hull_meV_per_atom": 184, "magnetic_order": "none"}, "notes_on_the_results": {"notes": ["By Löwdin's projections in the DFT code, Au's d orbitals hold 9.64 electrons, and dxy + dx²−y² − (dxz + dyz)/2 − dz² is +0.27, with z along the axis of Vzz. These counts move charge from anions to cations, so they compare only between sites with like neighbours, and to about 0.03 electron. A positive imbalance makes Vzz more positive, but uneven p orbitals, which aren't counted, often outweigh it.", "The gradient at Au is less sure than the known error says. Those of linear gold(I) were 11 to 38% too small, and those of square-planar gold(III) up to 1.9 mm/s off, most of all where the measured one is near zero.", "Where the asymmetry is near 1, Vzz's sign and axis say little."]}, "run_times": {"this_property": ["r²SCAN+rVV10 single point with electric field gradients (48 atoms, 72 k-points): 23 s on 4 vCPUs (Intel Xeon).", "r²SCAN+rVV10 single point (48 atoms, 72 k-points): 16 s on 16 vCPUs (AMD EPYC).", "Together these used 5.8 vCPU-minutes."]}}